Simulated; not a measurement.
{"material": "amorphous In₆₀Zn₂₅W₁₅ oxide", "family": "amorphous oxide semiconductors", "design": {"base": "In", "second": "Zn", "second_percent": 25, "third": "W", "third_percent": 15, "fourth": null, "fourth_percent": 0}, "nominal_atomic_percent": {"In": 23.08, "O": 61.54, "W": 5.77, "Zn": 9.62}, "method": "One cell of this glass, which learned potentials quenched from the melt and DFT then relaxed. One cell's values scatter about the glass's. Springs kept the hot anions from pairing. So fast a quench leaves more disorder than a real glass has, and the composition may really crystallise or unmix. VASP then calculated the cells in r²SCAN+rVV10 at one k-point, without spin. A cell counts as relaxed if no force is over 0.15 eV/Å. A learned potential proposes how the ions follow a strain or a field, and directions in which it slides are pinned. That can leave one cell's modulus a fifth too high. The moduli are Voigt's averages, an upper bound. Neighbours are counted within 1.32 times the cation's usual distance to its three nearest anions, and their means are over the cations. The mean bond length averages each kind of bond's median. The formation energy is from the elements' crystals and molecules, whose runs had their own cutoff and k-meshes, with no correction. The electrons' responses are plain r²SCAN's. ε∞ is from our DFT code, by perturbation theory on a 3×3×3 mesh, with the cells as VASP had relaxed them. The ions' part of κ is VASP's, with Born charges from a finite field at one k-point. The spectrum is VASP's, of independent electrons on a 3×3×3 mesh, with the empty bands raised by HSE06's shift. Tauc's line is fitted where α is 30,000 to 200,000 per cm, and no gap is given where it ends well below the cells' lowest transitions. The index is at 633 nm, from our DFT code's ε∞, with that spectrum's dispersion.", "check_against_measurements": {"summary": "Against measurements on dense films and bulk glasses of oxides and oxynitrides, this method's mean error, and its root-mean-square error in a change, were: density 1% low and 5% (45 cases); Young's modulus 18% low and 21% (29 cases); index 1% high and 3% (34 cases); dielectric constant κ 3% low and 37% (76 cases); Tauc gap 13% low and 23% (31 cases, and 1 with no value). Over amorphous materials of all sorts, they were 1% high and 2% for 50 bond lengths, and 1% high and 13% for 53 coordination numbers. No formation energy or thermal conductivity was compared. Those cases had ε∞ from VASP's finite field at one k-point, so the index and κ with our DFT code's ε∞ haven't been compared with measurements.", "properties": {"density": {"bar": "met", "least_change_taken_as_resolved": "12%"}, "Young's modulus": {"bar": "missed, with an error in a change of 21% (23% among films), against a bar of 11% and 64% for predicting no change", "least_change_taken_as_resolved": "26%"}, "refractive index": {"bar": "missed, with an error in a change of 4.1% among films, against a bar of 3.5% and 19% for predicting no change", "least_change_taken_as_resolved": "7%"}, "dielectric constant κ": {"bar": "missed, with an error in a change of 37% (45% among films), against a bar of 15% and 90% for predicting no change", "least_change_taken_as_resolved": "57%"}, "mean bond length": {"bar": "missed, with an error in a change of 2.7% among films, against a bar of 2% and 22% for predicting no change", "least_change_taken_as_resolved": "4%"}, "mean coordination number": {"bar": "missed, with an error in a change of 13% (15% among films), against a bar of 10% and 69% for predicting no change", "least_change_taken_as_resolved": "17%"}}}, "atoms_in_the_cell": {"In": 24, "O": 64, "W": 6, "Zn": 10}, "density_g_per_cm3": 6.779, "youngs_modulus_gpa": 91.795, "mean_coordination": 5.375, "mean_bond_length_angstrom": 2.086, "formation_energy_ev_per_atom": -1.845, "static_dielectric_constant": 18.876, "refractive_index": 2.158, "tauc_gap_ev": 2.924, "bulk_modulus_gpa": 92.683, "shear_modulus_gpa": 34.382, "electronic_dielectric_constant": 4.415, "hse06_gap_between_levels_at_gamma_ev": 2.747, "failures": [], "structure_from_the_learned_potential": {"cubic_cell_side_angstrom": 11.099, "positions_angstrom": {"In": [[4.426, 9.719, 3.51], [10.307, 5.591, 4.684], [1.106, 4.575, 7.825], [10.93, 7.86, 10.141], [7.331, 9.549, 0.887], [10.328, 2.291, 2.117], [9.584, 5.395, 1.365], [9.09, 2.241, 9.032], [1.777, 0.515, 3.162], [7.362, 7.426, 2.935], [3.296, 7.621, 6.691], [2.301, 4.784, 4.166], [7.962, 4.936, 6.689], [4.173, 4.239, 6.784], [4.437, 6.722, 1.739], [1.65, 5.249, 0.909], [2.056, 8.859, 1.44], [2.701, 10.324, 9.505], [8.719, 9.561, 8.721], [10.476, 2.496, 5.527], [7.166, 1.153, 6.538], [0.516, 10.038, 6.529], [4.051, 0.255, 6.636], [6.171, 0.388, 9.577]], "O": [[0.654, 6.404, 8.852], [0.041, 4.035, 1.361], [7.736, 2.998, 7.512], [7.106, 10.263, 4.926], [6.642, 0.398, 0.643], [5.422, 0.495, 3.135], [7.245, 5.576, 8.643], [3.604, 6.086, 5.26], [2.946, 5.748, 7.755], [8.002, 7.415, 0.801], [3.288, 2.14, 2.674], [10.037, 9.774, 5.01], [5.961, 10.493, 7.265], [8.15, 5.019, 10.964], [3.159, 5.073, 2.266], [4.439, 9.192, 5.604], [3.271, 8.369, 8.731], [5.563, 7.735, 7.529], [9.526, 9.818, 11.025], [5.929, 3.108, 3.369], [6.022, 5.818, 2.787], [10.711, 3.1, 8.116], [8.971, 3.93, 4.991], [6.96, 9.354, 9.865], [5.342, 1.683, 5.727], [8.8, 5.924, 3.21], [6.053, 4.809, 5.984], [2.276, 10.75, 7.528], [0.682, 0.707, 1.207], [3.283, 0.382, 4.655], [8.743, 1.115, 5.204], [9.609, 1.54, 0.017], [0.697, 4.323, 5.703], [0.191, 0.92, 6.485], [4.567, 1.307, 8.547], [2.543, 2.991, 7.801], [2.827, 7.085, 0.288], [7.244, 2.382, 10.103], [2.236, 1.336, 9.829], [6.556, 7.619, 4.921], [9.231, 0.538, 2.704], [4.523, 10.242, 10.431], [4.468, 2.214, 0.016], [10.693, 9.019, 8.218], [0.027, 6.716, 0.721], [8.149, 0.441, 8.388], [0.811, 6.201, 3.58], [3.231, 10.56, 1.857], [8.919, 7.456, 9.451], [8.503, 3.323, 1.969], [2.441, 4.131, 10.325], [8.332, 9.283, 2.803], [9.524, 6.286, 6.451], [11.016, 0.383, 9.25], [1.263, 8.108, 6.05], [0.447, 2.062, 3.748], [3.218, 7.98, 3.031], [1.077, 9.566, 10.764], [5.729, 6.851, 10.555], [5.722, 8.612, 2.055], [8.038, 8.749, 6.943], [0.96, 9.601, 3.094], [4.717, 3.912, 8.834], [3.554, 3.323, 4.98]], "W": [[6.367, 8.8, 6.333], [7.513, 6.53, 10.243], [4.618, 2.017, 3.876], [8.75, 10.599, 4.118], [10.734, 0.09, 10.961], [3.49, 2.715, 9.713]], "Zn": [[1.419, 7.988, 4.064], [2.721, 6.618, 9.477], [10.865, 7.293, 7.284], [5.376, 5.918, 4.592], [5.118, 8.507, 9.539], [7.576, 4.117, 3.491], [4.639, 0.474, 1.041], [1.182, 1.561, 7.998], [7.493, 2.121, 0.911], [6.552, 3.741, 9.013]]}}, "structure_relaxed_by_dft": {"cubic_cell_side_angstrom": 11.069, "positions_angstrom": {"In": [[4.431, 9.678, 3.495], [10.293, 5.577, 4.67], [1.1, 4.558, 7.828], [10.918, 7.851, 10.112], [7.341, 9.507, 0.879], [10.298, 2.327, 2.115], [9.543, 5.421, 1.332], [9.068, 2.263, 9.054], [1.765, 0.516, 3.153], [7.363, 7.412, 2.967], [3.286, 7.586, 6.682], [2.296, 4.73, 4.132], [7.917, 4.945, 6.656], [4.151, 4.212, 6.773], [4.473, 6.693, 1.685], [1.642, 5.26, 0.931], [2.045, 8.817, 1.441], [2.696, 10.299, 9.481], [8.707, 9.542, 8.703], [10.432, 2.499, 5.526], [7.15, 1.189, 6.563], [0.526, 10.007, 6.489], [4.038, 0.275, 6.616], [6.157, 0.386, 9.556]], "O": [[0.642, 6.376, 8.839], [0.021, 4.039, 1.272], [7.734, 3.022, 7.519], [7.054, 10.15, 4.851], [6.648, 0.382, 0.637], [5.416, 0.486, 3.112], [7.171, 5.617, 8.59], [3.568, 6.051, 5.242], [2.942, 5.727, 7.742], [7.999, 7.344, 0.812], [3.263, 2.114, 2.661], [10.002, 9.76, 4.996], [5.957, 10.492, 7.228], [8.158, 4.997, 10.86], [3.191, 5.047, 2.245], [4.436, 9.138, 5.587], [3.237, 8.35, 8.712], [5.551, 7.74, 7.54], [9.48, 9.798, 10.996], [5.895, 3.115, 3.308], [6.045, 5.787, 2.773], [10.679, 3.097, 8.107], [8.934, 3.925, 4.975], [6.949, 9.261, 9.844], [5.346, 1.686, 5.687], [8.814, 5.929, 3.203], [6.015, 4.754, 5.947], [2.265, 10.731, 7.503], [0.674, 0.734, 1.233], [3.273, 0.36, 4.642], [8.674, 1.097, 5.186], [9.58, 1.551, 0.035], [0.694, 4.322, 5.702], [0.149, 0.909, 6.477], [4.559, 1.329, 8.521], [2.54, 2.971, 7.783], [2.821, 7.072, 0.284], [7.201, 2.382, 10.091], [2.223, 1.331, 9.814], [6.558, 7.511, 4.953], [9.203, 0.556, 2.688], [4.527, 10.219, 10.392], [4.452, 2.207, 0.039], [10.687, 9.008, 8.192], [0.043, 6.758, 0.751], [8.134, 0.453, 8.398], [0.821, 6.145, 3.522], [3.215, 10.516, 1.847], [8.919, 7.433, 9.417], [8.472, 3.351, 1.963], [2.421, 4.137, 10.298], [8.378, 9.231, 2.765], [9.479, 6.296, 6.412], [10.948, 0.408, 9.231], [1.261, 8.074, 6.027], [0.454, 2.101, 3.749], [3.24, 7.934, 3.006], [1.067, 9.576, 10.75], [5.684, 6.811, 10.596], [5.737, 8.587, 2.063], [8.026, 8.749, 6.926], [0.961, 9.559, 3.098], [4.69, 3.924, 8.835], [3.529, 3.277, 4.971]], "W": [[6.354, 8.774, 6.302], [7.488, 6.533, 10.199], [4.61, 2.012, 3.855], [8.712, 10.57, 4.089], [10.712, 0.092, 10.951], [3.478, 2.717, 9.706]], "Zn": [[1.45, 7.924, 4.045], [2.72, 6.575, 9.463], [10.825, 7.273, 7.265], [5.324, 5.866, 4.547], [5.09, 8.451, 9.525], [7.53, 4.156, 3.464], [4.64, 0.455, 1.051], [1.164, 1.547, 7.981], [7.478, 2.109, 0.927], [6.53, 3.769, 9.022]]}}, "run_times": ["r²SCAN response to a field in our DFT code, 4 runs (104 atoms): 32 to 40 s each on one H100."]}